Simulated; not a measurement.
{"formula": "VFe4Ga3", "space_group": "Fmmm", "property": "altermagnetism and spin splitting", "method": {"name": "r²SCAN", "program": "dft", "known_error": "Its classing of a given order agreed with a second analysis for all 137 antiferromagnets in our tests, so it is as sure as the calculated order and structure."}, "notes": ["The remaining notes are on the crystal's structure and ground state.", "r²SCAN puts the magnetic metals Cr, Fe and Co too low in energy beside many of their compounds, so one that has been made can seem unstable, most of all where that element is among its competing phases.", "r²SCAN can give a metal moments that are too large, or that the real one lacks, and can choose the wrong order."], "caution": "The crystal's structure or ground state is in some doubt; see the notes after the results.", "values": {"is_altermagnet": false, "largest_spin_moment_within_a_sphere_μB": 2.22, "best_other_order_less_best_altermagnet_meV_per_magnetic_atom": -139}, "structure": {"cell": {"a": 5.707, "b": 6.288, "c": 11.084}, "sites": [["V", "4a", 0, 0, 0], ["Fe", "16j", 0.25, 0.25, 0.1233], ["Ga", "4b", 0, 0, 0.5], ["Ga", "8i", 0, 0, 0.2453]], "relaxed_in": "r²SCAN", "starting_structure": "a calculated one from the Alexandria database"}, "ground_state": {"method": "r²SCAN", "program": "dft", "energy_above_hull_meV_per_atom": 134, "magnetic_order": "antiferromagnetic"}, "notes_on_the_results": {"notes": ["In the calculated order, spins are parallel out to 2.73 Å, and opposed in all of the Fe–Fe pairs at 2.81 Å and in all at 2.85 Å. The real crystal's pattern can be another.", "It isn't an altermagnet, since a translation takes one spin's atoms to the other's, which makes the two spins' bands the same at every k-point. Of the orders that were searched, the best altermagnet lies 139 meV per Fe higher. That compares the best order of each sort on the structure and k-points of the search's rougher runs, and so leaves out what each gains by relaxing.", "The remaining notes are on the crystal's structure and ground state.", "The crystal's relaxation began in space group I4/mmm with 8 atoms in the primitive cell, and didn't keep that symmetry.", "Against the structure on which the magnetic orders were first compared, the lowest one's relaxation strains the crystal by up to 6.7% and shifts atoms by up to 0.05 Å."]}}